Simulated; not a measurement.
{"formula": "CsNiFe2Cl8", "space_group": "C2/m", "property": "Bader charges", "method": {"name": "r²SCAN+U+rVV10 (U = 2.4 eV on Ni and 2.5 eV on Fe), with Bader's analysis of the density", "program": "our DFT code", "known_error": "In our tests on over 100 crystals, our DFT code's and VASP's mean charges of an element differed by 0.01 e in the median, and by about 0.3 e at most, in perchlorates, where our DFT code's match a calculation with all the electrons."}, "notes": ["Sites are numbered by element in the order of the structure's list, and are given only where an element's atoms differ by 0.05 e or more.", "A Bader charge is not an oxidation state: in a salt it's usually smaller, and in an alloy it also counts how the atoms share the space.", "Our own script averages the atoms' charges, and gives any maximum of the density on a bond between two like atoms of a non-metal or metalloid to those atoms.", "Electrons between the atoms, as in an electride, count as an atom's unless the density has a maximum there.", "The remaining notes are on the crystal's structure and ground state.", "r²SCAN+U+rVV10 can choose the wrong magnetic order, or give one to a crystal that really has none."], "caution": "The crystal's structure or ground state is in some doubt; see the notes after the results.", "structure": {"cell": {"a": 10.187, "b": 6.896, "c": 9.365, "beta": 101.57}, "sites": [["Cs", "2a", 0, 0, 0], ["Ni", "2c", 0, 0, 0.5], ["Fe", "4i", 0.3949, 0, 0.6955], ["Cl", "4i", 0.2322, 0, 0.4916], ["Cl", "4i", 0.327, 0, 0.9067], ["Cl", "8j", 0.0374, 0.2454, 0.6882]], "relaxed_in": "r²SCAN+U+rVV10 (U = 2.4 eV on Ni and 2.5 eV on Fe)", "starting_structure": "a calculated one from the Alexandria database"}, "values": {"mean_charges_e": {"Cs": 0.89, "Ni": 1.19, "Fe": 1.49, "Cl": -0.63}, "charges_of_unlike_sites_e": {"Cl1": -0.6, "Cl2": -0.66, "Cl3": -0.63}, "mean_basin_volumes_Å3": {"Cs": 38.0, "Ni": 10.1, "Fe": 12.2, "Cl": 30.1}}, "ground_state": {"method": "r²SCAN+U+rVV10", "program": "our DFT code", "energy_above_hull_meV_per_atom": 99, "magnetic_order": "ferrimagnetic", "kind_of_order_is_decided_in_this_method": false}, "notes_on_the_results": {"notes": ["The basins leave out 3% of the cell, where the density is under 0.001 electrons per bohr³.", "The remaining notes are on the crystal's structure and ground state.", "The magnetic order is undecided, since the lowest states are too close to rank with confidence.", "The ground state's Fermi level lies about 0.1 eV above a gap of about 1.2 eV, with 1 electron between them for every 12 atoms, and about 0.1 eV below a gap of about 1.5 eV, with 1 hole between them for every 12 atoms.", "The crystal comes out as a metal with its U, which suits insulators: a U favours moments, and an order of charges or orbitals that would open a gap can be missed."]}, "run_times": {"this_property": ["Our DFT code, r²SCAN+U+rVV10 single point with Bader charges (12 atoms, 288 k-points, spin-polarised): 96 s on 16 vCPUs (Intel Xeon)."]}}